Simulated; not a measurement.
{"formula": "KCaMnCl5", "space_group": "C2/c", "property": "magnetic ground state among collinear orders", "method": {"name": "r²SCAN+U+rVV10 (U = 1.7 eV on Mn)", "program": "dft", "known_error": "On oxides and halides with a U in our tests, it told rightly whether a magnet has a net moment or is an antiferromagnet in 158 of 184, missed measured ordered moments by 0.3 μB on average, and gave an order to 10 of 11 that really have none. Its competing phases and elements may have used any of our builds. Put on one zero, their energies agreed within 0.13 meV per atom in nine of ten, but about one magnetic run in fifty ended in another state."}, "notes": ["The moments are spins alone, and a site's is that within a sphere whose radius is about 0.4 of its atom's shortest bond.", "A label such as Cl2 counts that element's sites, in the structure's order.", "In our tests on five chlorides and bromides, the gap in r²SCAN with a U was up to 1.5 eV too narrow."], "caution": "Some of these results are doubtful; see the notes after them.", "values": {"magnetic_order": "ferromagnetic", "kind_of_order_is_decided_in_this_method": false, "net_moment_μB_per_formula_unit": 5.0, "magnetisation_T": 0.25, "site_moments_μB": {"Mn": 4.34, "Cl2": 0.03, "Cl3": 0.03}, "list_of_orders": [{"order": "spins opposed in all of the Mn–Mn pairs at 5.38 Å and none at 6.47 Å", "energy_meV_per_magnetic_atom": -0.3}, {"order": "spins opposed in none of the Mn–Mn pairs at 5.38 Å and all at 6.47 Å", "energy_meV_per_magnetic_atom": -0.3}, {"order": "spins opposed in half of the Mn–Mn pairs at 5.38 Å and half at 6.47 Å", "energy_meV_per_magnetic_atom": -0.3}, {"order": "spins opposed in half of the Mn–Mn pairs at 5.38 Å and none at 6.47 Å", "energy_meV_per_magnetic_atom": -0.2}, {"order": "parallel spins", "energy_meV_per_magnetic_atom": 0}]}, "structure": {"cell": {"a": 8.733, "b": 11.931, "c": 9.582, "beta": 111.97}, "sites": [["K", "4e", 0, 0.3474, 0.25], ["Ca", "4a", 0, 0, 0], ["Mn", "4e", 0, 0.6821, 0.25], ["Cl", "4e", 0, 0.0917, 0.25], ["Cl", "8f", 0.1262, 0.2053, 0.6205], ["Cl", "8f", 0.1769, 0.4357, 0.9443]], "relaxed_in": "r²SCAN+U+rVV10 (U = 1.7 eV on Mn)", "starting_structure": "a calculated one from the Alexandria database"}, "ground_state": {"method": "r²SCAN+U+rVV10", "program": "dft", "energy_above_hull_meV_per_atom": 55}, "notes_on_the_results": {"notes": ["By their coarse meshes of k-points, the list's energies can be several meV off.", "The lowest orders that were compared lie within 1 meV per magnetic atom of each other, so in this method the crystal would order only below about 10 K, if at all, unless other pairs of spins couple more strongly.", "The magnetic order is undecided, since the lowest states are too close to rank with confidence. One of them has opposed spins and no net moment, and the values are for another.", "No state is clearly lower than this one, of those found from ten collinear starts. The list's distances and energies, per Mn, are from rougher runs with fewer k-points, on the structure relaxed from parallel spins. With the two compared states relaxed and with the full k-points, the lowest of them lies 0.1 meV per Mn below this state, which is too little to count. The gap depends on the order: in r²SCAN+U+rVV10 and on the same k-points, another state, with opposed spins and no net moment, has a gap that is 0.24 eV wider. The list leaves out further states, from −0.2 up."]}}